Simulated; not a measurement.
{"formula": "Sr2Ag2Sn", "space_group": "C2/c", "property": "surface energy and work function", "of": {"face": "(1 1 0)", "terminations": ["2 Sr, with Ag at 1.21 Å beneath it as cut", "Ag, with Sr at 0.34 Å beneath it as cut"]}, "method": {"name": "r²SCAN on a slab", "program": "dft", "known_error": "In our r²SCAN tests, work functions were 0.2 eV too low on average and up to 0.7 (37 faces of 16 crystals), and five elements' mean surface energies within 21% of measurement; compounds' are untested."}, "notes": ["The surface stress is rough: in our test on one face of a metal, it went from 0.8 to 1.9 N/m with the mesh and the thickness.", "The cut breaks 15.1 Sr–Ag (3.27 to 3.39 Å), 11.3 Sr–Sn (3.53 to 3.77 Å), 7.5 Sr–Sr (3.86 to 4.04 Å) and 1.9 Ag–Ag (2.79 Å) bonds per nm², for the two new faces together.", "The slab's two sides differ, so its energy and stress are their means, and any pair of numbers is in the order of the terminations.", "The slab is bare and stoichiometric. A learned potential (PET-OMat) chose its cut and starting positions, from which r²SCAN relaxed it, with its middle held. A reconstruction may have been missed, and no other thickness was tried.", "The values leave out spin–orbit coupling."], "structure": {"cell": {"a": 10.635, "b": 6.08, "c": 8.901, "beta": 104.94}, "sites": [["Sr", "8f", 0.1506, 0.1449, 0.1507], ["Ag", "8f", 0.1357, 0.3661, 0.4955], ["Sn", "4e", 0, 0.6692, 0.25]], "relaxed_in": "r²SCAN", "starting_structure": "a calculated one from the Open Quantum Materials Database", "slab": {"atoms": 30, "thickness_A": 15.7, "surface_cell": {"a": 6.13, "b": 8.9, "gamma": 102.9}}}, "values": {"mean_surface_energy_J_per_m2": 0.8, "work_function_eV": [2.57, 3.32], "mean_tensile_surface_stress_averaged_over_directions_N_per_m": 0.5, "outer_atoms_move_out_from_slab_middle_A": [{"Sr": -0.07}, {"Ag": -0.32}]}, "ground_state": {"method": "r²SCAN", "program": "dft", "energy_above_hull_meV_per_atom": 10, "magnetic_order": "none"}, "notes_on_the_results": {"notes": ["Another cut of this face gives 0.72 J/m²."]}, "run_times": {"this_property": ["The learned potential PET-OMat, first guess at the structure, which DFT may not use (10 atoms): 8 s on 4 vCPUs (AMD EPYC).", "The learned potential PET-OMat, screening and relaxations of candidate slabs, 3 runs (at most 112 atoms): from 34 s (1 face) to 4.6 min (15 faces) on 16 vCPUs, summing to 6.2 min.", "r²SCAN relaxation in a fixed cell, 6 runs (cell with vacuum): from 70 s (20 atoms, 36 k-points, 4 steps) to 3.3 min (40 atoms, 24 k-points, 5 steps) on 16 vCPUs (Intel Xeon), summing to 14 min.", "r²SCAN single point, 10 runs: from 35 s (10 atoms, 648 k-points) to 3.6 min (40 atoms, 54 k-points, cell with vacuum) on 16 vCPUs, summing to 18 min.", "Together these used 10 vCPU-hours.", "These runs were for 6 cuts of its faces together."]}}